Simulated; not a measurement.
{"formula": "BiFeO3", "space_group": "R3c", "property": "surface energy and band edges", "of": {"face": "(1 1 -2 0)", "termination": "O, with O at 0.16 Å and O at 0.92 Å beneath it as cut"}, "method": {"name": "r²SCAN+U (U = 2.5 eV on Fe) on a slab, with HSE06 for the band edges that are marked so", "program": "dft", "known_error": "Magnets with a gap are untested, and on ten faces of other crystals ionisation energies were on average 0.8 eV too low in r²SCAN and 0.4 eV off in HSE06, and up to 1.7 and 1.1 too low. No slab in those tests had a U."}, "notes": ["The slab was started in the crystal's magnetic order, and no other was tried at the face.", "The band edges are the crystal's own, and leave out the face's states in the gap.", "The moments are sizes, for each element's outermost atoms, however deep those lie. Each is within a sphere whose radius is about 0.4 of its atom's shortest bond, so a change in that bond at the face changes the value by that alone.", "The cut breaks 8.9 Bi–O (2.28 to 2.51 Å) and 8.9 Fe–O (1.96 to 2.11 Å) bonds per nm², for the two new faces together.", "With a U, the d or f electrons at a face may have several states, and no other was sought.", "The slab is bare and stoichiometric. A learned potential (PET-OMat) chose its cut and starting positions, from which r²SCAN+U relaxed it, with its middle held. A reconstruction may have been missed.", "The values leave out spin–orbit coupling.", "The remaining notes are on the crystal's structure and ground state.", "In our tests on oxides, the gap in r²SCAN with a U missed measured ones by 0.5 eV on average, and was about as often too wide as too narrow.", "r²SCAN+U can choose the wrong magnetic order, or give one to a crystal that really has none."], "caution": "Some of these results are doubtful; see the notes after them.", "values": {"surface_energy_J_per_m2": 1.15, "ionisation_energy_eV": 6.73, "electron_affinity_eV": 4.15, "ionisation_energy_hse06_eV": 7.29, "electron_affinity_hse06_eV": 3.86, "gap_at_face_eV": 2.17, "filled_surface_states_above_valence_top_eV": 0.41, "tensile_surface_stress_averaged_over_directions_N_per_m": 0.8, "outer_atoms_move_out_from_slab_middle_A": {"O": -0.39}, "moment_within_spheres_of_topmost_atoms_μB": {"Fe": 3.73}, "their_moment_within_spheres_in_the_crystal_μB": {"Fe": 3.89}}, "structure": {"cell": {"a": 5.586, "c": 13.906}, "sites": [["Bi", "6a", 0, 0, 0], ["Fe", "6a", 0, 0, 0.2207], ["O", "18b", 0.1094, 0.352, 0.2854]], "relaxed_in": "r²SCAN+U (U = 2.5 eV on Fe)", "starting_structure": "a measured one from the Crystallography Open Database", "slab": {"atoms": 60, "thickness_A": 16.8, "surface_cell": {"a": 5.65, "b": 7.94, "gamma": 89.1}}}, "ground_state": {"method": "r²SCAN+U", "program": "dft", "energy_above_hull_meV_per_atom": 4, "magnetic_order": "antiferromagnetic"}, "notes_on_the_results": {"notes": ["Another cut of this face, which the learned potential puts about as low or lower, wasn't calculated to the end or failed a check."]}, "run_times": {"this_property": ["The learned potential PET-OMat, first guess at the structure, which DFT may not use (10 atoms): 9 s on 4 vCPUs (AMD EPYC).", "The learned potential PET-OMat, screening and relaxations of candidate slabs, 5 runs (at most 96 atoms): from 46 s (1 face) to 4.1 min (13 faces) on 16 vCPUs (AMD EPYC), summing to 9.6 min.", "r²SCAN+U single point, 16 runs (spin-polarised): from 26 s (20 atoms, 81 k-points) to 10 min (80 atoms, 9 k-points, cell with vacuum) on 16 vCPUs, summing to 61 min.", "r²SCAN+U single point, 5 runs (10 atoms, spin-polarised): from 49 s (108 k-points) to 61 s (96 k-points) on 4 vCPUs (Intel Xeon), summing to 4.8 min.", "r²SCAN+U single point, 2 runs (spin-polarised, cell with vacuum): 20 min (50 atoms, 100 k-points) and 51 min (60 atoms, 70 k-points) on 32 vCPUs (AMD EPYC).", "r²SCAN+U relaxation in a fixed cell, 5 runs (spin-polarised, cell with vacuum): from 5.7 min (30 atoms, 9 k-points, 10 steps) to 43 min (80 atoms, 4 k-points, 20 steps) on 16 vCPUs, summing to 97 min.", "r²SCAN+U single point with band energies, 2 runs (spin-polarised, cell with vacuum): 6.5 min (50 atoms, 16 k-points, bands at 38 k-points) and 10 min (60 atoms, 12 k-points, bands at 29 k-points) on 16 vCPUs (AMD EPYC).", "r²SCAN+U single point with band energies (10 atoms, 4×4×4 k-mesh, bands at 1 k-point, spin-polarised): 18 s on 4 vCPUs (Intel Xeon).", "HSE06 single point with band energies (10 atoms, 4×4×4 k-mesh, bands at 4 k-points, spin-polarised): 47 s on 16 vCPUs (AMD EPYC 9R45).", "HSE06 single point, 2 runs (spin-polarised, cell with vacuum): 22 min (30 atoms, 9 k-points) and 28 min (40 atoms, 6 k-points) on 16 vCPUs (Intel Xeon).", "Together these used 101 vCPU-hours.", "These runs were for 6 cuts of its faces together."]}}